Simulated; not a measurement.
{"formula": "Ag3Zn4Ga2", "space_group": "P3m1", "property": "plasma frequency and Fermi velocity", "method": {"name": "r²SCAN", "program": "The DFT code and BoltzTraP2 26.3.1", "known_error": "In our tests on 28 metals, its plasma frequencies missed the measured ones by 13% in the median and were mostly too high, most of all in the magnets Fe and FeSn, at 1.7 and 2.6 times the measured."}, "notes": ["BoltzTraP2 interpolated the bands from 3074 irreducible k-points. The sums over the Fermi surface are at 300 K, without spin–orbit coupling. The plasma frequency is Drude's, unscreened. All electrons are taken to have one mean free path λ, which isn't calculated. Correlations that make electrons heavier are left out."], "values": {"plasma_frequency_eV": 6.76, "rms_fermi_velocity_1e5_m_per_s": 10.4, "resistivity_times_mean_free_path_1e-16_ohm_m2": 12.2, "lowest_plasma_frequency_eV": 6.72, "highest_plasma_frequency_eV": 6.77, "resistivity_times_mean_free_path_along_best_axis_1e-16_ohm_m2": 11.3, "resistivity_times_mean_free_path_along_worst_axis_1e-16_ohm_m2": 14.2}, "structure": {"cell": {"a": 2.904, "c": 19.862}, "sites": [["Ag", "1a", 0, 0, 0], ["Ag", "1a", 0, 0, 0.3476], ["Ag", "1b", "1/3", "2/3", 0.6697], ["Zn", "1a", 0, 0, 0.5604], ["Zn", "1a", 0, 0, 0.7786], ["Zn", "1b", "1/3", "2/3", 0.2389], ["Zn", "1b", "1/3", "2/3", 0.4569], ["Ga", "1b", "1/3", "2/3", 0.1138], ["Ga", "1b", "1/3", "2/3", 0.8864]], "relaxed_in": "r²SCAN", "starting_structure": "a calculated one from the Alexandria database"}, "ground_state": {"method": "r²SCAN", "program": "dft", "energy_above_hull_meV_per_atom": 70, "magnetic_order": "none"}, "notes_on_the_results": {"notes": ["The plasma frequency is 6.77 eV in the ab plane and 6.72 along c, with a root mean square of 6.76. On their own k-mesh, these sums have 0.26 states per eV and atom at the Fermi level.", "The resistivity times λ is 11.3 × 10⁻¹⁶ Ω m² in the ab plane and 14.2 along c, with a harmonic mean of 12.2."]}, "run_times": {"this_property": ["r²SCAN single point with band energies (9 atoms, 392 k-points, bands at 76 k-points): 24 s on 4 vCPUs (AMD EPYC).", "r²SCAN single point with band energies, 12 runs (9 atoms, 392 k-points): from 12 s (bands at 182 k-points) to 28 s (bands at 768 k-points) on 16 vCPUs (AMD EPYC), summing to 3.8 min.", "BoltzTraP2, band interpolation and Boltzmann transport, 5 runs (9 atoms): from 9 s (4 bands, 76 irreducible k-points) to 81 s (5 bands, 3,074 irreducible k-points) on 4 vCPUs (AMD EPYC), summing to 2.1 min.", "Together these used 71 vCPU-minutes."]}}